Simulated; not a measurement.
{"material": "amorphous Si₆₄P₁₈Ti₁₈ oxide", "family": "silicate glasses and oxynitrides", "design": {"base": "Si", "second": "P", "second_percent": 18, "third": "Ti", "third_percent": 18, "fourth": null, "fourth_percent": 0, "nitrogen": 0}, "nominal_atomic_percent": {"O": 67.64, "P": 5.83, "Si": 20.71, "Ti": 5.83}, "method": "One cell of this glass, which learned potentials quenched from the melt and DFT then relaxed. One cell's values scatter about the glass's. Springs kept the hot anions from pairing. So fast a quench leaves more disorder than a real glass has, and the composition may really crystallise or unmix. VASP then calculated the cells in r²SCAN+rVV10 at one k-point, without spin. A cell counts as relaxed if no force is over 0.15 eV/Å. A learned potential proposes how the ions follow a strain or a field, and directions in which it slides are pinned. That can leave one cell's modulus a fifth too high. The moduli are Voigt's averages, an upper bound. Neighbours are counted within 1.32 times the cation's usual distance to its three nearest anions, and their means are over the cations. The mean bond length averages each kind of bond's median. The formation energy is from the elements' crystals and molecules, whose runs had their own cutoff and k-meshes, with no correction. The electrons' responses are plain r²SCAN's. The spectrum is of independent electrons on a finer mesh, with the empty bands raised by HSE06's shift. Tauc's line is fitted where α is 30,000 to 200,000 per cm, and no gap is given where it ends well below the cells' lowest transitions. The index is at 633 nm, from ε∞ in a finite field, with that spectrum's dispersion.", "check_against_measurements": {"summary": "Against measurements on dense films and bulk glasses of oxides and oxynitrides, this method's mean error, and its root-mean-square error in a change, were: density 1% low and 5% (45 cases); Young's modulus 18% low and 21% (29 cases); index 1% high and 3% (34 cases); dielectric constant κ 3% low and 37% (76 cases); Tauc gap 13% low and 23% (31 cases, and 1 with no value). Over amorphous materials of all sorts, they were 1% high and 2% for 50 bond lengths, and 1% high and 13% for 53 coordination numbers. No formation energy or thermal conductivity was compared.", "properties": {"density": {"bar": "met", "least_change_taken_as_resolved": "12%"}, "Young's modulus": {"bar": "missed, with an error in a change of 21% (23% among films), against a bar of 11% and 64% for predicting no change", "least_change_taken_as_resolved": "26%"}, "refractive index": {"bar": "missed, with an error in a change of 4.1% among films, against a bar of 3.5% and 19% for predicting no change", "least_change_taken_as_resolved": "7%"}, "dielectric constant κ": {"bar": "missed, with an error in a change of 37% (45% among films), against a bar of 15% and 90% for predicting no change", "least_change_taken_as_resolved": "57%"}, "Tauc gap": {"bar": "missed, with an error in a change of 23%, against a bar of 9% and 39% for predicting no change", "least_change_taken_as_resolved": "26%"}, "mean bond length": {"bar": "missed, with an error in a change of 2.7% among films, against a bar of 2% and 22% for predicting no change", "least_change_taken_as_resolved": "4%"}, "mean coordination number": {"bar": "missed, with an error in a change of 13% (15% among films), against a bar of 10% and 69% for predicting no change", "least_change_taken_as_resolved": "17%"}}}, "atoms_in_the_cell": {"O": 69, "P": 6, "Si": 21, "Ti": 6}, "density_g_per_cm3": 2.498, "youngs_modulus_gpa": 57.587, "mean_coordination": 4.121, "mean_bond_length_angstrom": 1.647, "formation_energy_ev_per_atom": -2.892, "static_dielectric_constant": 5.321, "refractive_index": 1.602, "tauc_gap_ev": 4.535, "bulk_modulus_gpa": 32.701, "shear_modulus_gpa": 23.866, "electronic_dielectric_constant": 2.514, "hse06_gap_between_levels_at_gamma_ev": 4.789, "failures": [], "structure_from_the_learned_potential": {"cubic_cell_side_angstrom": 11.279, "positions_angstrom": {"O": [[2.078, 4.564, 0.706], [1.177, 2.857, 3.175], [1.73, 6.713, 7.517], [5.924, 0.86, 1.203], [3.366, 8.512, 7.164], [5.008, 9.9, 11.155], [4.52, 1.651, 5.831], [3.812, 10.655, 4.604], [4.531, 4.094, 6.817], [2.147, 4.447, 8.625], [8.125, 9.769, 5.009], [0.63, 11.197, 10.206], [2.125, 9.084, 9.242], [0.906, 2.386, 9.423], [6.113, 10.929, 6.227], [2.368, 8.995, 2.984], [9.267, 4.063, 9.78], [8.136, 7.519, 9.103], [4.403, 10.076, 8.654], [2.643, 7.151, 1.1], [5.7, 8.167, 9.37], [9.379, 5.479, 2.828], [10.911, 5.374, 8.289], [0.408, 2.158, 5.83], [1.356, 6.366, 10.144], [10.114, 9.092, 9.761], [7.219, 7.646, 3.645], [1.759, 1.828, 0.977], [8.723, 7.982, 1.357], [6.267, 3.009, 2.687], [9.496, 3.144, 3.517], [9.894, 3.045, 7.42], [4.668, 4.853, 3.284], [8.148, 1.159, 2.594], [10.855, 0.682, 7.904], [0.987, 9.15, 0.683], [5.832, 0.401, 9.611], [6.356, 6.513, 7.61], [5.793, 7.149, 1.006], [9.257, 0.902, 5.864], [7.402, 9.856, 9.876], [3.292, 2.869, 10.447], [3.181, 2.139, 7.984], [8.664, 9.683, 7.604], [2.63, 4.181, 5.102], [8.312, 5.07, 7.547], [5.815, 2.399, 8.156], [7.787, 0.889, 8.058], [1.425, 8.146, 5.477], [9.762, 8.02, 4.077], [7.352, 2.297, 10.103], [3.499, 6.649, 5.702], [5.677, 4.588, 0.93], [3.824, 10.859, 1.978], [9.859, 1.497, 10.223], [10.923, 4.808, 4.703], [6.148, 5.486, 5.439], [8.185, 7.239, 6.03], [6.294, 9.772, 2.109], [0.405, 7.239, 2.292], [2.326, 10.847, 7.419], [1.646, 0.24, 3.175], [6.492, 5.904, 10.047], [3.969, 5.864, 10.67], [8.963, 2.968, 0.888], [10.702, 1.265, 2.079], [5.9, 0.719, 3.862], [8.44, 4.799, 5.083], [3.962, 2.996, 1.745]], "P": [[3.001, 9.753, 8.103], [9.53, 4.597, 4.087], [2.406, 7.537, 6.358], [6.724, 1.43, 8.955], [6.662, 7.05, 8.978], [5.117, 3.92, 2.215]], "Si": [[11.201, 1.113, 9.406], [5.443, 5.948, 0.022], [1.623, 8.183, 1.818], [7.464, 5.811, 6.347], [2.378, 2.93, 9.101], [8.878, 2.718, 10.563], [1.166, 5.716, 8.639], [2.468, 5.991, 0.007], [8.29, 8.207, 4.766], [10.404, 1.676, 6.698], [9.361, 2.139, 2.229], [1.003, 1.477, 2.376], [9.599, 4.405, 8.217], [5.235, 10.66, 1.255], [8.632, 9.119, 9.108], [4.501, 2.538, 7.166], [6.564, 1.379, 2.591], [5.063, 0.27, 5.178], [2.722, 3.072, 0.656], [5.715, 9.933, 9.695], [2.909, 10.495, 3.257]], "Ti": [[6.994, 8.14, 1.948], [8.004, 10.917, 6.43], [4.365, 5.095, 5.315], [9.924, 7.227, 2.52], [1.056, 3.53, 4.823], [0.596, 9.442, 10.234]]}}, "structure_relaxed_by_dft": {"cubic_cell_side_angstrom": 11.294, "positions_angstrom": {"O": [[2.083, 4.578, 0.689], [1.192, 2.875, 3.198], [1.72, 6.69, 7.462], [5.946, 0.855, 1.21], [3.373, 8.486, 7.207], [5.043, 9.902, 11.186], [4.525, 1.683, 5.82], [3.811, 10.683, 4.606], [4.533, 4.109, 6.85], [2.164, 4.437, 8.601], [8.068, 9.785, 5.009], [0.655, 11.229, 10.227], [2.107, 9.086, 9.245], [0.903, 2.398, 9.423], [6.098, 10.969, 6.259], [2.374, 9.018, 2.965], [9.282, 4.049, 9.789], [8.151, 7.527, 9.11], [4.394, 10.056, 8.696], [2.614, 7.166, 1.081], [5.723, 8.166, 9.385], [9.403, 5.523, 2.852], [10.941, 5.351, 8.286], [0.398, 2.149, 5.832], [1.381, 6.368, 10.113], [10.128, 9.122, 9.76], [7.241, 7.626, 3.655], [1.754, 1.85, 0.983], [8.732, 8.052, 1.383], [6.272, 3.01, 2.687], [9.487, 3.177, 3.506], [9.895, 3.029, 7.429], [4.672, 4.842, 3.296], [8.159, 1.158, 2.625], [10.874, 0.671, 7.914], [0.971, 9.175, 0.67], [5.837, 0.386, 9.6], [6.368, 6.501, 7.64], [5.813, 7.172, 1.006], [9.252, 0.899, 5.868], [7.419, 9.865, 9.886], [3.297, 2.87, 10.452], [3.191, 2.12, 7.99], [8.663, 9.691, 7.596], [2.644, 4.182, 5.141], [8.335, 5.072, 7.557], [5.824, 2.381, 8.155], [7.802, 0.881, 8.072], [1.483, 8.192, 5.467], [9.776, 8.05, 4.138], [7.352, 2.284, 10.102], [3.521, 6.662, 5.694], [5.688, 4.608, 0.951], [3.833, 10.885, 1.977], [9.871, 1.486, 10.23], [10.94, 4.797, 4.711], [6.159, 5.467, 5.461], [8.171, 7.256, 6.057], [6.303, 9.795, 2.152], [0.381, 7.285, 2.305], [2.357, 10.833, 7.419], [1.649, 0.251, 3.17], [6.52, 5.914, 10.076], [3.988, 5.881, 10.686], [8.947, 2.944, 0.881], [10.716, 1.29, 2.098], [5.902, 0.73, 3.876], [8.464, 4.826, 5.089], [3.972, 3.009, 1.735]], "P": [[3.009, 9.74, 8.123], [9.547, 4.619, 4.09], [2.43, 7.542, 6.352], [6.728, 1.418, 8.956], [6.681, 7.048, 8.998], [5.126, 3.921, 2.219]], "Si": [[11.218, 1.117, 9.416], [5.461, 5.962, 0.031], [1.61, 8.206, 1.809], [7.479, 5.811, 6.362], [2.387, 2.924, 9.101], [8.88, 2.703, 10.57], [1.184, 5.707, 8.613], [2.475, 6.004, 11.277], [8.283, 8.223, 4.792], [10.41, 1.661, 6.707], [9.362, 2.146, 2.238], [1.005, 1.498, 2.386], [9.618, 4.395, 8.226], [5.251, 10.67, 1.269], [8.644, 9.133, 9.105], [4.506, 2.545, 7.174], [6.574, 1.378, 2.604], [5.059, 0.284, 5.188], [2.728, 3.082, 0.648], [5.727, 9.932, 9.714], [2.912, 10.52, 3.256]], "Ti": [[7.005, 8.161, 1.969], [7.998, 10.936, 6.436], [4.378, 5.086, 5.33], [9.915, 7.29, 2.557], [1.062, 3.533, 4.854], [0.589, 9.475, 10.237]]}}, "run_times": ["melt and quench on the learned potential PET-MAD-S 1.6 (with VASP's single points, to correct its pressure), 6 runs (99 to 102 atoms): 9,330 to 10,462 s each on 4 vCPUs (AMD EPYC).", "r²SCAN+rVV10 relaxation in VASP, 6 runs (99 to 102 atoms): 306 to 1,167 s each on 16 vCPUs (AMD EPYC, Intel Xeon).", "r²SCAN response to a field in VASP, 4 runs (102 atoms): 1,128 to 3,416 s each on 16 vCPUs (AMD EPYC, Intel Xeon).", "r²SCAN response to a field in VASP (again, by damped steps, as the Born charges had missed their sum rule), 3 runs (102 atoms): 1,083 to 2,686 s each on 16 vCPUs (AMD EPYC, Intel Xeon).", "r²SCAN+rVV10 force constants in VASP, 4 runs (102 atoms): 503 to 1,315 s each on 16 vCPUs (AMD EPYC, Intel Xeon).", "r²SCAN+rVV10 elastic constants in VASP, 6 runs (99 to 102 atoms): 741 to 1,839 s each on 16 vCPUs (AMD EPYC, Intel Xeon).", "HSE06 levels in VASP, 4 runs (102 atoms): 218 to 274 s each on 16 vCPUs (AMD EPYC, Intel Xeon).", "r²SCAN optical spectrum in VASP, 4 runs (102 atoms): 415 to 1,952 s each on 16 vCPUs (AMD EPYC, Intel Xeon)."]}